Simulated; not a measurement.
{"formula": "Cu2HgGeTeSe3", "space_group": "Cm", "property": "lattice thermal conductivity", "of": {"temperature_K": 300}, "method": {"name": "the phonons' Boltzmann equation with three-phonon, four-phonon and isotope scattering but none by electrons, and wave-like tunnelling between branches, on forces from r²SCAN+rVV10", "program": "The DFT code, phono3py 4.13 and FourPhonon 1.3, with our own scripts for the force constants", "known_error": "In our test of r²SCAN near 300 K on 44 crystals that are bonded in three dimensions, it lay typically 13% above single crystals' measured values and 50% above polycrystals', and one in ten was off by a factor of 2. None of those was a metal or a magnet, or held hydrogen."}, "notes": ["Te and Se are ordered here on sites with like surroundings, over which a real sample may mix them at random. The conductivity is the ordered model's. Scattering by disorder is left out, so the disordered alloy's may be several times lower, above all where it mixes unlike masses.", "The conductivity is a mean over directions, for the perfect lattice as it is at 0 K, whether or not that survives to this temperature.", "The force constants were fitted to the forces in 178 randomly displaced supercells, without the long-range forces of Born charges, which need a gap.", "The strongest bonds set the cubic forces' share, which says little of a loosely held atom.", "The carriers' medians are weighted by the heat that each mode carries, and that of the free path needn't be the product of the other two. These medians follow whichever modes still carry the heat, so more scattering can raise them.", "Branches are counted from the lowest at each wavevector.", "The phonons' mesh has 1,458 wavevectors, and a listed mode's share of the heat is that of all its equivalent wavevectors together. The modes nearest Γ also stand for the longer waves that the mesh misses, so their shares, and those of the lowest frequencies, depend on the mesh. The four-phonon rates are sampled at random, so the lifetime and share of a mode that is scattered mostly that way can be far off.", "Tunnelling between branches is in the conductivity, and is left out of the shares of the heat and of the medians.", "An element's sites are numbered in the order in which the structure lists them.", "The heat capacity and the diffusivity too are the vibrations' alone.", "The supercells' electrons are smeared by 0.2 eV, which weakens any anomaly that comes from the Fermi surface.", "Wavevectors q are in the reciprocal axes of the conventional cell.", "The values leave out spin–orbit coupling.", "The remaining notes are on the crystal's structure and ground state.", "r²SCAN+rVV10 puts Cu's and Ag's filled d levels too high, so such a compound's gap is typically 0.6 to 1.1 eV too narrow, and can close."], "values": {"conductivity_W_per_m_K": 1.6, "conductivity_by_axis_W_per_m_K": {"a": 1.7, "b": 1.7, "c": 1.5}, "principal_conductivities_W_per_m_K": [1.3, 1.7, 1.7], "isotopically_pure_conductivity_W_per_m_K": 1.6, "conductivity_in_100_nm_grains_W_per_m_K": 1.0, "conductivity_by_axis_within_one_100_nm_grain_W_per_m_K": {"a": 1.1, "b": 1.1, "c": 0.93}, "frequency_below_which_heat_is_carried_in_100_nm_grains_cm-1": {"50%": 43, "90%": 100}, "percent_of_heat_by_the_lowest_three_branches_in_100_nm_grains": 46, "lattice_thermal_diffusivity_mm2_per_s": 0.96, "isochoric_heat_capacity_MJ_per_m3_K": 1.64, "heat_carriers": {"median_free_path_nm": 49, "median_speed_km_per_s": 1.7, "median_lifetime_ps": 25, "percent_of_heat_capacity_that_carries_half_the_heat": 0.36}, "frequency_below_which_heat_is_carried_cm-1": {"50%": 22, "90%": 91}, "percent_of_heat_by_frequency_cm-1": {"0 to 20": 43, "20 to 40": 23, "40 to 60": 14, "60 to 80": 7, "80 to 100": 7, "100 to 120": 4, "over 120": 2}, "percent_of_heat_by_branch": {"1": 31, "2": 22, "3": 13, "4": 7, "5": 6, "6": 3, "7 to 24": 20}, "modes_that_carry_the_most_heat": [{"branch": 1, "at": "q = (1/9, 1/9, 0)", "equivalent_wavevectors": 4, "frequency_cm-1": 12, "speed_km_per_s": 2.1, "lifetime_ps": 140, "percent_of_heat": 3.7}, {"branch": 1, "at": "q = (0, 1/9, 0)", "equivalent_wavevectors": 2, "frequency_cm-1": 6, "speed_km_per_s": 1.4, "lifetime_ps": 560, "percent_of_heat": 3.4}, {"branch": 1, "at": "q = (1/9, 1/9, −1/9)", "equivalent_wavevectors": 4, "frequency_cm-1": 11, "speed_km_per_s": 2.0, "lifetime_ps": 120, "percent_of_heat": 3.1}, {"branch": 2, "at": "q = (0, 1/9, 0)", "equivalent_wavevectors": 2, "frequency_cm-1": 10, "speed_km_per_s": 2.1, "lifetime_ps": 180, "percent_of_heat": 2.4}, {"branch": 1, "at": "q = (1/9, 0, −1/9)", "equivalent_wavevectors": 2, "frequency_cm-1": 9, "speed_km_per_s": 1.6, "lifetime_ps": 200, "percent_of_heat": 2.1}, {"branch": 3, "at": "q = (0, 0, 1/9)", "equivalent_wavevectors": 2, "frequency_cm-1": 22, "speed_km_per_s": 3.1, "lifetime_ps": 54, "percent_of_heat": 2.0}, {"branch": 3, "at": "q = (0, 1/9, 0)", "equivalent_wavevectors": 2, "frequency_cm-1": 17, "speed_km_per_s": 3.7, "lifetime_ps": 50, "percent_of_heat": 2.0}, {"branch": 2, "at": "q = (1/9, 0, 0)", "equivalent_wavevectors": 2, "frequency_cm-1": 9, "speed_km_per_s": 1.8, "lifetime_ps": 160, "percent_of_heat": 2.0}], "heat_capacity_weighted_anharmonic_linewidth_percent_of_frequency": 3.7, "cubic_forces_at_classical_thermal_displacements_percent_of_harmonic": 23, "four_phonon_percent_of_heat_carrying_phonons_scattering": 24, "tunnelling_percent_of_conductivity": 6}, "structure": {"cell": {"a": 8.31, "b": 8.282, "c": 6.941, "beta": 126.05}, "sites": [["Cu", "4b", 0, 0.236, 0], ["Hg", "2a", 0.49, 0, 0.483], ["Ge", "2a", 0.9752, 0, 0.4796], ["Te", "2a", 0.3611, 0, 0.7716], ["Se", "2a", 0.8885, 0, 0.7549], ["Se", "4b", 0.3536, 0.2706, 0.2137]], "relaxed_in": "r²SCAN+rVV10", "starting_structure": "a calculated one from the Open Quantum Materials Database"}, "ground_state": {"method": "r²SCAN+rVV10", "program": "dft", "energy_above_hull_meV_per_atom": 25, "magnetic_order": "none"}, "notes_on_the_results": {"notes": ["The direction of the lowest principal value lies 2° from the normal to a and b.", "In r²SCAN+rVV10 the crystal has no gap, or one of under 0.1 eV. Heat that electrons carry, which is most of a good metal's, is left out, and so is their scattering of phonons. In our test, InAs, InSb and black phosphorus, whose calculated gaps are under 0.1 eV, came within 13% of their measured conductivities. Cu, TiC and θ-TaN came within 15% of the lattice's part in published calculations that have that scattering, but W was 4 times as high. Al was about 2 to 3.5 times as high as published even without it. TiN, HfN, TaC and NbC, which were checked for their high values, were 4 to 9 times as high as published lattice parts.", "The conductivity would be 35% higher without four-phonon scattering, and 1% lower in the relaxation-time approximation.", "Our own correction for the longest sound waves, which phono3py's mesh samples poorly, gives 14% of the conductivity.", "The grains' walls are taken to scatter every phonon. The conductivity in grains includes 0.09 W/(m K) of tunnelling, which was calculated again with the walls' scattering added to the modes' widths. The values by axis within one grain include tunnelling.", "Tunnelling isn't calculated again for the mean values without four-phonon scattering and with one isotope of each element, but is held at 0.09 W/(m K).", "By the fitted force constants, the lowest optical mode at Γ is 32 cm⁻¹, moving the atoms mostly along b, with 50% of its kinetic energy on Hg, 20% on Cu, 16% on Se and 14% on Te; and the lowest mode of the waves that double the cell, at q = (0, 0, 1/2), is 27 cm⁻¹, moving the atoms mostly along b, with 72% of its kinetic energy on Hg and 15% on Se (14% on Se2). Under 40 cm⁻¹ the fit can be off by tens of cm⁻¹, and can hide a weak instability. A mode can be low because its atoms are heavy, so these shares needn't show which atom is held most loosely.", "A separate calculation of its harmonic spectrum, by frozen waves, found no imaginary mode at its own wavevectors."]}, "run_times": {"this_property": ["Drawing of randomly displaced supercells: 2 s on 4 vCPUs (AMD EPYC).", "r²SCAN+rVV10 single point, 182 runs: from 17 s (24 atoms, 36 k-points) to 79 s (40 atoms, 60 k-points) on 16 vCPUs, summing to 87 min.", "phono3py and FourPhonon, phonon Boltzmann transport with three-phonon scattering and randomly sampled four-phonon processes, after a fit of force constants to given forces (8 atoms, 1,458 three-phonon q-points): 6.0 min on 16 vCPUs (AMD EPYC).", "Together these used 25 vCPU-hours."]}}